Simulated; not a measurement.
{"series": "WO* → W* + O*, on the clean faces of conductors", "what_changes": "the face", "about": "These values are gathered from the members' own records, and the series may have further members that aren't given here. A pair of members is compared in the methods that have both. The methods disagree on it if two put it in opposite orders, each by more than any stated margin, and it's otherwise too close to tell if one is within that margin. Signs are counted likewise. A percentage is null where the mean size is within the margin. Agreement between methods doesn't show that they're right.", "quantities": [{"quantity": "the reaction's energy, in eV", "methods_and_checks": ["Plane-wave PAW DFT. rev-vdW-DF2 made the structures and vibrations, from starts that learned potentials proposed, and r²SCAN+rVV10, optB88-vdW and RPBE are single points on those structures. optB88-vdW is close kin to rev-vdW-DF2, so their agreement shows little, and RPBE has no dispersion, so it binds large fragments too weakly. A star marks what is adsorbed. Each fragment is alone in its cell on a clean face, where a film that grows is crowded and rough. Energies are electronic, with no zero-point energy unless they say so. Against 9 binding energies of H, O and small molecules on Ru, Rh and Ir, derived from measurements, the mean absolute error was 0.33 eV (29% of the mean size) in rev-vdW-DF2, 0.49 (43%) in r²SCAN+rVV10, 0.33 (29%) in optB88-vdW and 0.29 (25%) in RPBE. In rev-vdW-DF2, all of them were too strong. RPBE's error is mostly that of NH₃ and two alkanes, which it binds too weakly or not at all. In rev-vdW-DF2, 7 differences between them of over 0.2 eV (0.61 on average) were 25% off, and 100% had the right sign. So rev-vdW-DF2 missed our pass mark (0.2 eV and 25%, with differences under 50% off and 85% right in sign). Trends between faces are barely tested. No measured case had a halogen, a precursor or a large ligand, or was on Mo or a compound. In all 26 whole reactions that were checked against tabulated enthalpies (of metal halides, carbonyls and RuO₄), all four methods put the way from the gaseous precursor to the film too far uphill, by a mean 1.6 to 1.9 eV a molecule (47% to 57% of the mean size). Their spread doesn't show this error, and how it's shared among the steps is unknown."], "members": [{"member": "W(110)", "rev-vdW-DF2": -0.54, "r²SCAN+rVV10": -0.68, "optB88-vdW": -0.51, "RPBE": -0.43}, {"member": "tetragonal WSi₂(112)", "note": "O* moves distant atoms of the slab by up to 0.49 Å, so its energy may include a change of the face itself.", "rev-vdW-DF2": 0.91, "r²SCAN+rVV10": 0.82, "optB88-vdW": 0.88, "RPBE": 1.21}], "agreement": {"margin": 0.05, "all methods but RPBE": {"on_each_member's_sign": {"agree": 2, "disagree": 0}, "on_each_pair's_order": {"agree": 1, "disagree": 0}}, "all methods": {"on_each_member's_sign": {"agree": 2, "disagree": 0}, "on_each_pair's_order": {"agree": 1, "disagree": 0}}, "r²SCAN+rVV10 against rev-vdW-DF2": {"on_each_member's_sign": {"agree": 2, "disagree": 0}, "on_each_pair's_order": {"agree": 1, "disagree": 0}, "mean_difference": -0.115, "mean_absolute_difference_as_percent_of_the_mean_size": 15.9, "mean_absolute_difference_in_changes_between_members_as_percent_of_their_mean_size": 3.4}, "optB88-vdW against rev-vdW-DF2": {"on_each_member's_sign": {"agree": 2, "disagree": 0}, "on_each_pair's_order": {"agree": 1, "disagree": 0}, "mean_difference": 0.0, "mean_absolute_difference_as_percent_of_the_mean_size": 4.1, "mean_absolute_difference_in_changes_between_members_as_percent_of_their_mean_size": 4.1}, "RPBE against rev-vdW-DF2": {"on_each_member's_sign": {"agree": 2, "disagree": 0}, "on_each_pair's_order": {"agree": 1, "disagree": 0}, "mean_difference": 0.205, "mean_absolute_difference_as_percent_of_the_mean_size": 28.3, "mean_absolute_difference_in_changes_between_members_as_percent_of_their_mean_size": 13.1}}}, {"quantity": "the barrier, as the rise from the reactants to the highest of them, the top and the products, in eV", "methods_and_checks": ["Plane-wave PAW DFT. rev-vdW-DF2 made the structures and vibrations, from starts that learned potentials proposed, and r²SCAN+rVV10, optB88-vdW and RPBE are single points on those structures. optB88-vdW is close kin to rev-vdW-DF2, so their agreement shows little, and RPBE has no dispersion, so it binds large fragments too weakly. A star marks what is adsorbed. Each fragment is alone in its cell on a clean face, where a film that grows is crowded and rough. Energies are electronic, with no zero-point energy unless they say so. Against 15 barriers of small molecules on Ru, Rh, Ir and NiAl, derived from measurements (three are those of functionals that match molecular beams, one of them RPBE), the mean absolute error was 0.41 eV (46% of the mean size) in rev-vdW-DF2, 0.50 (55%) in r²SCAN+rVV10, 0.35 (39%) in optB88-vdW and 0.16 (18%) in RPBE. On average rev-vdW-DF2 put the 7 from the gas 0.56 eV (77%) too low, the 5 splittings on the surface 0.29 eV (31%) too low and the 3 recombinations 0.28 eV (22%) too high. In rev-vdW-DF2, 29 differences between them of over 0.2 eV (0.87 on average) were 58% off, and 86% had the right sign. So rev-vdW-DF2 missed our pass mark (0.2 eV and 25%, with differences under 50% off and 85% right in sign). RPBE met it. Trends between faces are barely tested. No measured case had a halogen, a precursor or a large ligand, or was on Mo or a silicide. In all 26 whole reactions that were checked against tabulated enthalpies (of metal halides, carbonyls and RuO₄), all four methods put the way from the gaseous precursor to the film too far uphill, by a mean 1.6 to 1.9 eV a molecule (47% to 57% of the mean size). Their spread doesn't show this error, and how it's shared among the steps is unknown."], "members": [{"member": "W(110)", "r²SCAN+rVV10": 0.72, "RPBE": 0.95}, {"member": "tetragonal WSi₂(112)", "note": "O* moves distant atoms of the slab by up to 0.49 Å, so its energy may include a change of the face itself. On a rigid slab the saddle has no imaginary mode, so its lowest one is left out of the rates. ", "rev-vdW-DF2": 1.63, "r²SCAN+rVV10": 1.69, "optB88-vdW": 1.57, "RPBE": 2.04}]}]}